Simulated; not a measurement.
{"formula": "HfZr8", "space_group": "I4/mmm", "property": "Bader charges", "method": {"name": "r²SCAN, with Bader's analysis of the density", "program": "our DFT code", "known_error": "In our tests on over 100 crystals, our DFT code's and VASP's mean charges of an element differed by 0.01 e in the median, and by about 0.3 e at most, in perchlorates, where our DFT code's match a calculation with all the electrons."}, "notes": ["Sites are numbered by element in the order of the structure's list, and are given only where an element's atoms differ by 0.05 e or more.", "A Bader charge is not an oxidation state: in a salt it's usually smaller, and in an alloy it also counts how the atoms share the space.", "Our own script averages the atoms' charges, and gives any maximum of the density on a bond between two like atoms of a non-metal or metalloid to those atoms.", "Electrons between the atoms, as in an electride, count as an atom's unless the density has a maximum there.", "The values leave out spin–orbit coupling."], "structure": {"cell": {"a": 9.605, "c": 4.539}, "sites": [["Hf", "2a", 0, 0, 0], ["Zr", "8h", 0.3351, 0.3351, 0], ["Zr", "8i", 0.3319, 0, 0]], "relaxed_in": "r²SCAN", "starting_structure": "a calculated one from the Alexandria database"}, "values": {"mean_charges_e": {"Hf": -0.66, "Zr": 0.08}, "charges_of_unlike_sites_e": {"Zr1": 0.14, "Zr2": 0.03}, "mean_basin_volumes_Å3": {"Hf": 27.0, "Zr": 22.8}, "electrons_outside_the_atoms_per_formula_unit": 0.02}, "ground_state": {"method": "r²SCAN", "program": "our DFT code", "energy_above_hull_meV_per_atom": 82, "magnetic_order": "none"}, "notes_on_the_results": {"notes": ["The density has maxima away from the nuclei, whose 0.02 electrons per formula unit belong to no atom.", "The remaining notes are on the crystal's structure and ground state.", "Another structure of this formula, one built by analogy with a form of HfZr₂Zn₆, in space group P6/mmm, lies 81 meV per atom below the crystal."]}, "run_times": {"this_property": ["Our DFT code, r²SCAN single point with Bader charges (9 atoms, 375 k-points): 60 s on 4 vCPUs (Intel Xeon)."]}}